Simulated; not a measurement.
{"formula": "Sc4PdPt2Au", "space_group": "R-3m", "property": "optical response and colour of a metal", "method": {"name": "r²SCAN", "program": "dft", "known_error": "In our tests on 21 metals, its reflectance near 633 nm missed the measured one by 4 percentage points in the median, but by 19 to 28 in copper, TiN and AuAl₂, and in an earlier test by 38 in VN."}, "notes": ["The spectrum is that of independent particles, without local fields or spin–orbit coupling. The free electrons' damping isn't calculated, but taken as 0.1 eV. The transitions between bands are smeared by 0.1 eV, and their lifetimes, which would smooth peaks and dips, are left out.", "A reflectance is a flat surface's at normal incidence, and the colour is that of its mirror reflection in daylight. They and ε are means over polarisations. The film is free-standing and has that mean ε, and the sunlight is AM1.5G. The sphere is far smaller than the wavelength, and a value for a range is a mean over photon energy. The dip is the lowest clear local minimum from 390 to 750 nm, and its place is only rough.", "The lowest plasmon is taken as the first energy at which ε₁ rises through zero with an ε₂ under 2, or under 5 if that zero is sharp. The strongest peak of energy loss can lie far higher. Over 8 eV ε₁ often grazes zero, so the plasmon can be many eV wide, and another zero could have counted. Its energy hasn't been tested against measurement."], "values": {"unscreened_plasma_energy_of_free_electrons_eV": 5.5, "least_unscreened_plasma_energy_over_polarisations_eV": 5.39, "polarisation_of_plasmon_and_onset": "none, as they are those of the mean ε", "lowest_plasmon_eV": 11.51, "interband_onset_eV": null, "reflectance_percent": {"450 nm": 19, "550 nm": 42, "633 nm": 60, "650 nm": 62}, "permittivity_at_633_nm": {"ε1": -5.6, "ε2": 6.2}, "dip_in_reflectance": {"wavelength_nm": 440, "reflectance_percent": 18}, "interband_ε2": {"0.5 eV": 81, "0.75 eV": 26, "1 eV": 13, "1.25 eV": 7.3, "1.5 eV": 6.5, "2 eV": 5.5, "3 eV": 3.8, "5 eV": 15}, "plasmonic_quality_−ε1/ε2_at_633_nm": 0.91, "colour_CIELAB": {"L*": 72, "a*": 5, "b*": 32, "C*": 32}, "sunlight_absorbed_by_an_opaque_piece_percent": 37, "daylight_through_a_10_nm_film_percent": 57, "width_of_hyperbolic_range_eV": 0.0, "absorption_of_a_small_sphere_in_water_um2_per_um3": {"400 to 700 nm": 31, "700 to 1350 nm": 6.3}, "mean_interband_ε2_from_800_to_2500_nm": 20}, "structure": {"cell": {"a": 4.676, "c": 23.009}, "sites": [["Sc", "6c", 0, 0, 0.1235], ["Sc", "6c", 0, 0, 0.3741], ["Pd", "3a", 0, 0, 0], ["Pt", "6c", 0, 0, 0.2529], ["Au", "3b", 0, 0, 0.5]], "relaxed_in": "r²SCAN", "starting_structure": "a calculated one from the Alexandria database"}, "ground_state": {"method": "r²SCAN", "program": "dft", "energy_above_hull_meV_per_atom": 8, "magnetic_order": "none"}, "notes_on_the_results": {"notes": ["The free electrons' plasma energy is 5.50 eV (5.6 across c and 5.4 along c). The mean ε₁ first rises through zero at 2.56 eV, but with an ε₂ of 4.2 that is too damped to count as a plasmon. With such a loss a zero counts only if its width is under a fifth of its energy, and this one's width is 0.90 eV. The lowest zero that is sharp, or has little loss, is the plasmon at 11.51 eV.", "Up to 8 eV, the mean ε₂ of the transitions between bands has a local peak of 15 at 4.8 eV. It is already over 1 at 0.3 eV, the lowest energy that is looked at, so no onset is given. A clear window, in which it stays under 1 just above the plasmon, is looked for only where the plasmon lies under 5 eV.", "Between 0.5 and 5 eV, a small sphere of it in water absorbs with its most prominent peak at 2.44 eV, where its cross-section for each volume is 43 μm² per μm³ and ε is −1.1 + 4.9i. The sphere's plasmon needs ε₁ near −3.5 and a small ε₂."]}, "run_times": {"this_property": ["r²SCAN single point with independent-particle optics (8 atoms, 500 k-points, 138 bands, k·p interpolation between the k-points): 84 s on 4 vCPUs (AMD EPYC)."]}}